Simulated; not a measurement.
{"series": "on hydroxylated anatase TiO₂(001), with 4.7 terminal OH per nm²: first a precursor of Ti binds at O–H and loses NMe₂ as HNMe₂; and in this step the grafted group loses NMe₂ as HNMe₂ to another O–H", "what_changes": "the rest of the precursor", "about": "These values are gathered from the members' own records, and the series may have further members that aren't given here. A pair of members is compared in the methods that have both. The methods disagree on it if two put it in opposite orders, each by more than any stated margin, and it's otherwise too close to tell if one is within that margin. Signs are counted likewise. A percentage is null where the mean size is within the margin. Agreement between methods doesn't show that they're right.", "quantities": [{"quantity": "the reaction energy, in eV", "methods_and_checks": ["Plane-wave PAW DFT on slabs in the DFT code, with no zero-point terms. A learned potential proposed the structures, r²SCAN+rVV10 converged them, and any other method is a single point on those. This sort of step missed our check against measurements. Against 4 measured apparent activation energies, of silanes with silica's OH and of water with Al–CH₃, with zero-point terms added, r²SCAN+rVV10 was off by 0.27 eV on average (31% of their mean size), and too low in 2. On the same structures the error was 0.26 eV (30%) in HSE06-D3(BJ), 0.28 eV (33%) in rev-vdW-DF2, 0.48 eV (56%) in RPBE. Of 5 differences over 0.3 eV between those cases, r²SCAN+rVV10 had the right sign in 3, and was off by 0.45 eV (55%) on average. One reference was measured in supercritical CO₂, and one is our slope through two measured rates. No barrier of a metal precursor, or on a nitride, was checked. As a rough test of energies, one molecule's ligand exchanges in r²SCAN+rVV10 released this share of a whole cycle's measured heat, which includes the film's condensation: 72% for Al₂O₃. RPBE has no dispersion term, so can put a state that dispersion binds, as it does a large adsorbed molecule, far too high. The methods' agreement is therefore also counted without it."], "members": [{"member": "Ti(NMe₂)₄", "note": "Its own record lists a doubt. Its step draws two distant sites together, and its energies may be far lower at a closer pair. It counts from a metastable form of the surface, which other members may not. In HSE06-D3(BJ), rev-vdW-DF2 and RPBE another of its products lies lower.", "r²SCAN+rVV10": -0.16, "HSE06-D3(BJ)": 0.09, "rev-vdW-DF2": 0.04, "RPBE": 0.28}, {"member": "TiCp(NMe₂)₃", "note": "Its own record lists a doubt.", "r²SCAN+rVV10": 0.01, "HSE06-D3(BJ)": -0.05, "rev-vdW-DF2": -0.01, "RPBE": -0.86}], "agreement": {"margin": 0.03, "all methods but RPBE": {"on_each_member's_sign": {"agree": 0, "disagree": 1, "too_close_to_tell": 1}, "on_each_pair's_order": {"agree": 0, "disagree": 1}}, "all methods": {"on_each_member's_sign": {"agree": 0, "disagree": 1, "too_close_to_tell": 1}, "on_each_pair's_order": {"agree": 0, "disagree": 1}}, "HSE06-D3(BJ) against r²SCAN+rVV10": {"on_each_member's_sign": {"agree": 0, "disagree": 1, "too_close_to_tell": 1}, "on_each_pair's_order": {"agree": 0, "disagree": 1}, "mean_difference": 0.095, "mean_absolute_difference_as_percent_of_the_mean_size": 182.4, "mean_absolute_difference_in_changes_between_members_as_percent_of_their_mean_size": 182.4}, "rev-vdW-DF2 against r²SCAN+rVV10": {"on_each_member's_sign": {"agree": 0, "disagree": 1, "too_close_to_tell": 1}, "on_each_pair's_order": {"agree": 0, "disagree": 1}, "mean_difference": 0.09, "mean_absolute_difference_as_percent_of_the_mean_size": 129.4, "mean_absolute_difference_in_changes_between_members_as_percent_of_their_mean_size": 129.4}, "RPBE against r²SCAN+rVV10": {"on_each_member's_sign": {"agree": 0, "disagree": 1, "too_close_to_tell": 1}, "on_each_pair's_order": {"agree": 0, "disagree": 1}, "mean_difference": -0.215, "mean_absolute_difference_as_percent_of_the_mean_size": 770.6, "mean_absolute_difference_in_changes_between_members_as_percent_of_their_mean_size": 770.6}}}]}